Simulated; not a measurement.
{"material": "amorphous La₀.₇Zr₀.₃O₁.₆₅ on 4H-SiC", "family": "amorphous insulators on GaN and silicon carbide", "design": {"channel": "4H-SiC", "host": "La", "guest": "Zr", "share": 0.3, "nitrogen": 0}, "what": "one periodic stack of amorphous La₀.₇Zr₀.₃O₁.₆₅ and 4H-SiC(0001), with two interfaces", "formula": "La24Zr10C120H24O68Si120", "method": "Quenched from the melt with the learned potential PET-MAD, and partly relaxed in r²SCAN with the channel's inner planes held. The barriers use this stack's line-up, HSE06 edges for the channel, and dielectric-dependent PBE0 edges for the vibrating glass. The channel is two mirrored halves, whose backs are capped with hydrogen and face each other across a gap.", "check_against_measurements": {"summary": "Barriers for holes were compared with 18 photoemission values from three groups, mostly of simple oxides on GaN. A change of insulator within one group's values was 0.63 eV off, against 1.03 eV for predicting no change, but among the metal oxides alone it was hardly better than predicting no change. Barriers for electrons failed the same check (1.6 eV off, no better than no change), and oxynitrides, the interface's own dipole and the other properties are unchecked.", "properties": {"barrier for holes": {"bar": "missed, with an error in a change of 0.63 eV, where 0.5 was allowed and predicting no change gives 1.03", "least_change_taken_as_resolved": "0.65 eV"}}, "failed": {"barrier for electrons": "an error in a change of 1.63 eV, against a bar of 0.50 and 1.60 for predicting no change"}}, "known_limit": "Against 12 measured cases on GaN and SiC, ten of this method's conduction edges were within about 0.8 eV, as often high as low. MgO's was about 3 eV too low, and that of an oxide of Al and Ti 1.5 eV too high. So a change in the barrier for electrons between insulators was no better than predicting none.", "caveats": ["By our own rule, a cell is partly crystallised if its cations' strongest Bragg peak is over half a perfect crystal's. Glassy ones have 0.15 to 0.4 of it, and some lie between.", "The hybrid's gaps of these glasses can miss those of real films by about 2 eV either way. Silica's is 9.9 eV against a measured 8.9 (Afanas'ev and Stesmans, 2000), and MgO's barriers on GaN are 2.3 eV for holes and 0.1 for electrons, against a measured 1.2 and 2.8 (Supardan and colleagues, 2019)."], "caution": "Some of these results are doubtful; see the notes after them.", "quench_ps": 13.8, "partly_crystallised": false, "strongest_bragg_peak_of_the_cations": 0.364, "barriers_ev": {"electrons": 1.131, "holes": 1.201}, "r2scan_gap_at_one_k_point_ev": 1.696, "largest_force_left_ev_angstrom": 0.121, "structure_from_learned_potential": {"lattice_angstrom": [[9.228, 5.328, 0.0], [-9.228, 5.328, 0.0], [0.0, 0.0, 45.867]], "sites_fractional": [["Si", 0.9982, 0.4985, 0.5979], ["Si", 0.1659, 0.8356, 0.5992], ["Si", 0.9968, 0.9979, 0.5969], ["Si", 0.1651, 0.3327, 0.5964], ["Si", 0.3284, 0.6622, 0.598], ["Si", 0.3297, 0.1684, 0.599], ["Si", 0.4985, 0.5008, 0.5985], ["Si", 0.6599, 0.8333, 0.5972], ["Si", 0.496, 0.9999, 0.597], ["Si", 0.6636, 0.332, 0.5994], ["Si", 0.8299, 0.6697, 0.5975], ["Si", 0.8359, 0.1652, 0.5965], ["C", 0.1639, 0.6671, 0.5845], ["C", 0.3307, 0.002, 0.5842], ["C", 0.164, 0.1653, 0.5835], ["C", 0.3322, 0.4993, 0.5835], ["C", 0.4934, 0.8319, 0.5835], ["C", 0.4985, 0.3325, 0.5848], ["C", 0.6631, 0.6675, 0.5835], ["C", 0.8309, 0.9981, 0.5832], ["C", 0.667, 0.1669, 0.5844], ["C", 0.83, 0.4993, 0.5849], ["C", 0.9999, 0.8331, 0.5836], ["C", 0.9985, 0.3332, 0.5831], ["Si", 0.1662, 0.6672, 0.5431], ["Si", 0.3324, 0.0003, 0.543], ["Si", 0.1666, 0.1668, 0.5426], ["Si", 0.3331, 0.4997, 0.5426], ["Si", 0.4985, 0.8327, 0.5426], ["Si", 0.4999, 0.3331, 0.5433], ["Si", 0.6658, 0.6666, 0.5427], ["Si", 0.8329, 0.9994, 0.5424], ["Si", 0.6668, 0.1671, 0.5429], ["Si", 0.8324, 0.4996, 0.5432], ["Si", 0.0003, 0.8332, 0.5428], ["Si", 0.0003, 0.3334, 0.5423], ["C", 0.1667, 0.5, 0.529], ["C", 0.3333, 0.8333, 0.529], ["C", 0.1667, 1.0, 0.529], ["C", 0.3333, 0.3333, 0.529], ["C", 0.5, 0.6667, 0.529], ["C", 0.5, 0.1667, 0.529], ["C", 0.6667, 0.5, 0.529], ["C", 0.8333, 0.8333, 0.529], ["C", 0.6667, 1.0, 0.529], ["C", 0.8333, 0.3333, 0.529], ["C", 0.0, 0.6667, 0.529], ["C", 0.0, 0.1667, 0.529], ["Si", 0.1667, 0.5, 0.4877], ["Si", 0.3333, 0.8333, 0.4877], ["Si", 0.1667, 1.0, 0.4877], ["Si", 0.3333, 0.3333, 0.4877], ["Si", 0.5, 0.6667, 0.4877], ["Si", 0.5, 0.1667, 0.4877], ["Si", 0.6667, 0.5, 0.4877], ["Si", 0.8333, 0.8333, 0.4877], ["Si", 0.6667, 1.0, 0.4877], ["Si", 0.8333, 0.3333, 0.4877], ["Si", 0.0, 0.6667, 0.4877], ["Si", 0.0, 0.1667, 0.4877], ["C", 0.1667, 0.6667, 0.4739], ["C", 0.3333, 0.0, 0.4739], ["C", 0.1667, 0.1667, 0.4739], ["C", 0.3333, 0.5, 0.4739], ["C", 0.5, 0.8333, 0.4739], ["C", 0.5, 0.3333, 0.4739], ["C", 0.6667, 0.6667, 0.4739], ["C", 0.8333, 0.0, 0.4739], ["C", 0.6667, 0.1667, 0.4739], ["C", 0.8333, 0.5, 0.4739], ["C", 0.0, 0.8333, 0.4739], ["C", 0.0, 0.3333, 0.4739], ["Si", 0.1667, 0.6667, 0.4328], ["Si", 0.3333, 0.0, 0.4328], ["Si", 0.1667, 0.1667, 0.4328], ["Si", 0.3333, 0.5, 0.4328], ["Si", 0.5, 0.8333, 0.4328], ["Si", 0.5, 0.3333, 0.4328], ["Si", 0.6667, 0.6667, 0.4328], ["Si", 0.8333, 0.0, 0.4328], ["Si", 0.6667, 0.1667, 0.4328], ["Si", 0.8333, 0.5, 0.4328], ["Si", 0.0, 0.8333, 0.4328], ["Si", 0.0, 0.3333, 0.4328], ["C", 1.0, 0.5, 0.4192], ["C", 0.1667, 0.8333, 0.4192], ["C", 0.0, 0.0, 0.4192], ["C", 0.1667, 0.3333, 0.4192], ["C", 0.3333, 0.6667, 0.4192], ["C", 0.3333, 0.1667, 0.4192], ["C", 0.5, 0.5, 0.4192], ["C", 0.6667, 0.8333, 0.4192], ["C", 0.5, 1.0, 0.4192], ["C", 0.6667, 0.3333, 0.4192], ["C", 0.8333, 0.6667, 0.4192], ["C", 0.8333, 0.1667, 0.4192], ["Si", 1.0, 0.5, 0.3779], ["Si", 0.1667, 0.8333, 0.3779], ["Si", 0.0, 0.0, 0.3779], ["Si", 0.1667, 0.3333, 0.3779], ["Si", 0.3333, 0.6667, 0.3779], ["Si", 0.3333, 0.1667, 0.3779], ["Si", 0.5, 0.5, 0.3779], ["Si", 0.6667, 0.8333, 0.3779], ["Si", 0.5, 1.0, 0.3779], ["Si", 0.6667, 0.3333, 0.3779], ["Si", 0.8333, 0.6667, 0.3779], ["Si", 0.8333, 0.1667, 0.3779], ["C", 0.1667, 0.6667, 0.3641], ["C", 0.3333, 0.0, 0.3641], ["C", 0.1667, 0.1667, 0.3641], ["C", 0.3333, 0.5, 0.3641], ["C", 0.5, 0.8333, 0.3641], ["C", 0.5, 0.3333, 0.3641], ["C", 0.6667, 0.6667, 0.3641], ["C", 0.8333, 0.0, 0.3641], ["C", 0.6667, 0.1667, 0.3641], ["C", 0.8333, 0.5, 0.3641], ["C", 0.0, 0.8333, 0.3641], ["C", 0.0, 0.3333, 0.3641], ["H", 0.1667, 0.6667, 0.3408], ["H", 0.3333, 0.0, 0.3408], ["H", 0.1667, 0.1667, 0.3408], ["H", 0.3333, 0.5, 0.3408], ["H", 0.5, 0.8333, 0.3408], ["H", 0.5, 0.3333, 0.3408], ["H", 0.6667, 0.6667, 0.3408], ["H", 0.8333, 0.0, 0.3408], ["H", 0.6667, 0.1667, 0.3408], ["H", 0.8333, 0.5, 0.3408], ["H", 0.0, 0.8333, 0.3408], ["H", 0.0, 0.3333, 0.3408], ["Si", 0.9998, 0.5024, 0.9986], ["Si", 0.1768, 0.8335, 0.9999], ["Si", 0.0038, 0.0092, 0.9996], ["Si", 0.1694, 0.3411, 0.999], ["Si", 0.3457, 0.6726, 0.9998], ["Si", 0.337, 0.164, 0.0001], ["Si", 0.4963, 0.4928, 0.9991], ["Si", 0.674, 0.8459, 0.0012], ["Si", 0.5033, 0.0021, 0.0034], ["Si", 0.6657, 0.331, 0.9985], ["Si", 0.8305, 0.6643, 0.9978], ["Si", 0.8374, 0.1731, 0.0005], ["C", 0.1714, 0.6656, 0.013], ["C", 0.3346, 0.9996, 0.0153], ["C", 0.1717, 0.1724, 0.013], ["C", 0.3369, 0.5028, 0.0138], ["C", 0.505, 0.8368, 0.0153], ["C", 0.5017, 0.3318, 0.0138], ["C", 0.666, 0.6685, 0.0119], ["C", 0.8397, 0.0073, 0.0149], ["C", 0.6701, 0.1699, 0.0144], ["C", 0.8327, 0.5007, 0.0128], ["C", 0.0031, 0.835, 0.011], ["C", 0.0028, 0.3387, 0.0136], ["Si", 0.1673, 0.666, 0.0544], ["Si", 0.3336, 0.9998, 0.0557], ["Si", 0.1675, 0.1679, 0.0544], ["Si", 0.3338, 0.5003, 0.0547], ["Si", 0.5005, 0.8338, 0.0557], ["Si", 0.5004, 0.3332, 0.0547], ["Si", 0.6663, 0.6666, 0.0541], ["Si", 0.8347, 0.0015, 0.0554], ["Si", 0.6669, 0.1672, 0.0552], ["Si", 0.833, 0.5, 0.0542], ["Si", 0.0005, 0.8334, 0.0538], ["Si", 0.0007, 0.3346, 0.0547], ["C", 0.1667, 0.5, 0.0685], ["C", 0.3333, 0.8333, 0.0685], ["C", 0.1667, 1.0, 0.0685], ["C", 0.3333, 0.3333, 0.0685], ["C", 0.5, 0.6667, 0.0685], ["C", 0.5, 0.1667, 0.0685], ["C", 0.6667, 0.5, 0.0685], ["C", 0.8333, 0.8333, 0.0685], ["C", 0.6667, 1.0, 0.0685], ["C", 0.8333, 0.3333, 0.0685], ["C", 0.0, 0.6667, 0.0685], ["C", 0.0, 0.1667, 0.0685], ["Si", 0.1667, 0.5, 0.1098], ["Si", 0.3333, 0.8333, 0.1098], ["Si", 0.1667, 1.0, 0.1098], ["Si", 0.3333, 0.3333, 0.1098], ["Si", 0.5, 0.6667, 0.1098], ["Si", 0.5, 0.1667, 0.1098], ["Si", 0.6667, 0.5, 0.1098], ["Si", 0.8333, 0.8333, 0.1098], ["Si", 0.6667, 1.0, 0.1098], ["Si", 0.8333, 0.3333, 0.1098], ["Si", 0.0, 0.6667, 0.1098], ["Si", 0.0, 0.1667, 0.1098], ["C", 0.1667, 0.6667, 0.1235], ["C", 0.3333, 0.0, 0.1235], ["C", 0.1667, 0.1667, 0.1235], ["C", 0.3333, 0.5, 0.1235], ["C", 0.5, 0.8333, 0.1235], ["C", 0.5, 0.3333, 0.1235], ["C", 0.6667, 0.6667, 0.1235], ["C", 0.8333, 0.0, 0.1235], ["C", 0.6667, 0.1667, 0.1235], ["C", 0.8333, 0.5, 0.1235], ["C", 0.0, 0.8333, 0.1235], ["C", 0.0, 0.3333, 0.1235], ["Si", 0.1667, 0.6667, 0.1647], ["Si", 0.3333, 0.0, 0.1647], ["Si", 0.1667, 0.1667, 0.1647], ["Si", 0.3333, 0.5, 0.1647], ["Si", 0.5, 0.8333, 0.1647], ["Si", 0.5, 0.3333, 0.1647], ["Si", 0.6667, 0.6667, 0.1647], ["Si", 0.8333, 0.0, 0.1647], ["Si", 0.6667, 0.1667, 0.1647], ["Si", 0.8333, 0.5, 0.1647], ["Si", 0.0, 0.8333, 0.1647], ["Si", 0.0, 0.3333, 0.1647], ["C", 1.0, 0.5, 0.1783], ["C", 0.1667, 0.8333, 0.1783], ["C", 0.0, 0.0, 0.1783], ["C", 0.1667, 0.3333, 0.1783], ["C", 0.3333, 0.6667, 0.1783], ["C", 0.3333, 0.1667, 0.1783], ["C", 0.5, 0.5, 0.1783], ["C", 0.6667, 0.8333, 0.1783], ["C", 0.5, 1.0, 0.1783], ["C", 0.6667, 0.3333, 0.1783], ["C", 0.8333, 0.6667, 0.1783], ["C", 0.8333, 0.1667, 0.1783], ["Si", 1.0, 0.5, 0.2196], ["Si", 0.1667, 0.8333, 0.2196], ["Si", 0.0, 0.0, 0.2196], ["Si", 0.1667, 0.3333, 0.2196], ["Si", 0.3333, 0.6667, 0.2196], ["Si", 0.3333, 0.1667, 0.2196], ["Si", 0.5, 0.5, 0.2196], ["Si", 0.6667, 0.8333, 0.2196], ["Si", 0.5, 1.0, 0.2196], ["Si", 0.6667, 0.3333, 0.2196], ["Si", 0.8333, 0.6667, 0.2196], ["Si", 0.8333, 0.1667, 0.2196], ["C", 0.1667, 0.6667, 0.2333], ["C", 0.3333, 0.0, 0.2333], ["C", 0.1667, 0.1667, 0.2333], ["C", 0.3333, 0.5, 0.2333], ["C", 0.5, 0.8333, 0.2333], ["C", 0.5, 0.3333, 0.2333], ["C", 0.6667, 0.6667, 0.2333], ["C", 0.8333, 0.0, 0.2333], ["C", 0.6667, 0.1667, 0.2333], ["C", 0.8333, 0.5, 0.2333], ["C", 0.0, 0.8333, 0.2333], ["C", 0.0, 0.3333, 0.2333], ["H", 0.1667, 0.6667, 0.2567], ["H", 0.3333, 0.0, 0.2567], ["H", 0.1667, 0.1667, 0.2567], ["H", 0.3333, 0.5, 0.2567], ["H", 0.5, 0.8333, 0.2567], ["H", 0.5, 0.3333, 0.2567], ["H", 0.6667, 0.6667, 0.2567], ["H", 0.8333, 0.0, 0.2567], ["H", 0.6667, 0.1667, 0.2567], ["H", 0.8333, 0.5, 0.2567], ["H", 0.0, 0.8333, 0.2567], ["H", 0.0, 0.3333, 0.2567], ["O", 0.825, 0.3094, 0.6841], ["O", 0.0774, 0.4413, 0.7372], ["O", 0.3201, 0.6508, 0.6333], ["La", 0.4793, 0.4906, 0.8597], ["Zr", 0.8372, 0.05, 0.9338], ["O", 0.749, 0.3368, 0.7874], ["O", 0.3156, 0.1698, 0.6345], ["O", 0.4612, 0.3037, 0.8931], ["O", 0.3785, 0.6913, 0.9647], ["O", 0.6893, 0.5956, 0.6868], ["O", 0.119, 0.9235, 0.8521], ["O", 0.8206, 0.655, 0.9618], ["O", 0.9931, 0.5074, 0.9628], ["La", 0.5285, 0.8752, 0.8688], ["O", 0.3278, 0.1046, 0.6929], ["O", 0.8392, 0.182, 0.9653], ["O", 0.1568, 0.6668, 0.776], ["O", 0.0068, 0.8387, 0.6829], ["La", 0.1077, 0.6843, 0.8633], ["La", 0.0853, 0.3714, 0.6672], ["O", 0.5997, 0.9901, 0.6863], ["Zr", 0.6849, 0.1515, 0.6569], ["Zr", 0.1469, 0.0223, 0.6646], ["O", 0.846, 0.1659, 0.6328], ["O", 0.8042, 0.1057, 0.7469], ["La", 0.597, 0.6805, 0.9362], ["O", 0.5922, 0.7025, 0.8874], ["O", 0.5196, 0.093, 0.7467], ["La", 0.069, 0.3084, 0.8667], ["Zr", 0.7354, 0.5103, 0.8076], ["O", 0.3326, 0.7, 0.7249], ["La", 0.2247, 0.2414, 0.7993], ["La", 0.8124, 0.4515, 0.9264], ["La", 0.787, 0.8361, 0.6679], ["O", 0.7642, 0.6486, 0.7759], ["O", 0.5151, 0.6093, 0.7429], ["O", 0.6481, 0.0128, 0.9139], ["O", 0.4774, 0.0793, 0.8546], ["O", 0.1228, 0.6188, 0.6866], ["O", 0.0077, 0.1497, 0.9067], ["O", 0.7339, 0.6632, 0.8358], ["Zr", 0.1194, 0.6607, 0.731], ["O", 0.3155, 0.7889, 0.9023], ["O", 0.8266, 0.8637, 0.9195], ["La", 0.5278, 0.1069, 0.803], ["O", 0.4981, 0.0073, 0.6327], ["O", 0.893, 0.5738, 0.7276], ["O", 0.9933, 0.9818, 0.7843], ["La", 0.3444, 0.8091, 0.6665], ["O", 0.1761, 0.8487, 0.6351], ["La", 0.8646, 0.8438, 0.8703], ["Zr", 0.2993, 0.4846, 0.736], ["O", 0.496, 0.4983, 0.6334], ["O", 0.4892, 0.6913, 0.8308], ["O", 0.0231, 0.2457, 0.8173], ["Zr", 0.3422, 0.1049, 0.7377], ["O", 0.2536, 0.2451, 0.8511], ["O", 0.2494, 0.0295, 0.9097], ["O", 0.9978, 0.4862, 0.633], ["O", 0.6593, 0.3186, 0.6358], ["O", 0.7567, 0.9565, 0.8455], ["La", 0.1084, 0.8474, 0.7951], ["O", 0.9441, 0.586, 0.8217], ["O", 0.2983, 0.4323, 0.6932], ["O", 0.7714, 0.8323, 0.7236], ["O", 0.6608, 0.3177, 0.9634], ["O", 0.3177, 0.0827, 0.7864], ["O", 0.5761, 0.3743, 0.7264], ["La", 0.031, 0.8533, 0.9358], ["O", 0.2507, 0.2437, 0.7454], ["O", 0.2023, 0.834, 0.9645], ["O", 0.1851, 0.8909, 0.7401], ["La", 0.2788, 0.2654, 0.9303], ["O", 0.996, 0.995, 0.6322], ["Zr", 0.6964, 0.6005, 0.7315], ["La", 0.4703, 0.3713, 0.6738], ["O", 0.6846, 0.8774, 0.9663], ["O", 0.0532, 0.1284, 0.6845], ["La", 0.7575, 0.2977, 0.7341], ["La", 0.1949, 0.5593, 0.9305], ["Zr", 0.3375, 0.685, 0.8047], ["O", 0.1738, 0.3592, 0.9638], ["O", 0.5264, 0.8692, 0.7858], ["La", 0.9805, 0.0556, 0.7351], ["O", 0.6515, 0.843, 0.6319], ["O", 0.9953, 0.4553, 0.8962], ["O", 0.2836, 0.4501, 0.8993], ["O", 0.2719, 0.4796, 0.7824], ["La", 0.7287, 0.8423, 0.802], ["La", 0.0081, 0.4199, 0.7935], ["La", 0.9003, 0.5798, 0.6688], ["O", 0.4822, 0.4709, 0.9639], ["La", 0.5759, 0.8856, 0.7351], ["O", 0.3397, 0.1427, 0.9652], ["La", 0.4292, 0.9903, 0.9365], ["Zr", 0.3189, 0.1094, 0.869], ["O", 0.3002, 0.8293, 0.825], ["O", 0.8283, 0.6806, 0.6324], ["O", 0.5301, 0.3656, 0.819], ["O", 0.0006, 0.0245, 0.9641], ["O", 0.923, 0.6767, 0.8991], ["O", 0.1776, 0.5378, 0.8363]]}, "structure_after_r2scan": {"lattice_angstrom": [[9.228, 5.328, 0.0], [-9.228, 5.328, 0.0], [0.0, 0.0, 45.867]], "sites_fractional": [["Si", 0.9993, 0.4994, 0.5986], ["Si", 0.1647, 0.8353, 0.5992], ["Si", 0.9927, 0.9943, 0.597], ["Si", 0.166, 0.3327, 0.5889], ["Si", 0.3289, 0.6653, 0.5981], ["Si", 0.3303, 0.1676, 0.5989], ["Si", 0.4997, 0.4999, 0.5988], ["Si", 0.6596, 0.8335, 0.5972], ["Si", 0.4951, 0.9989, 0.5968], ["Si", 0.6635, 0.3307, 0.5997], ["Si", 0.8294, 0.6682, 0.5976], ["Si", 0.8342, 0.1625, 0.5967], ["C", 0.1635, 0.667, 0.5846], ["C", 0.33, 0.0016, 0.5841], ["C", 0.1629, 0.1637, 0.5837], ["C", 0.333, 0.5002, 0.5836], ["C", 0.4935, 0.8318, 0.5832], ["C", 0.4984, 0.332, 0.5849], ["C", 0.6626, 0.6669, 0.5838], ["C", 0.8303, 0.9976, 0.5829], ["C", 0.6669, 0.1662, 0.5845], ["C", 0.8305, 0.4982, 0.5853], ["C", 0.9987, 0.8321, 0.5836], ["C", 0.9983, 0.3325, 0.5834], ["Si", 0.1659, 0.6677, 0.5433], ["Si", 0.3328, 0.0003, 0.5431], ["Si", 0.1662, 0.1654, 0.5418], ["Si", 0.3342, 0.5009, 0.5419], ["Si", 0.4984, 0.833, 0.5427], ["Si", 0.5005, 0.3329, 0.5435], ["Si", 0.666, 0.6665, 0.543], ["Si", 0.8322, 0.9988, 0.5424], ["Si", 0.6664, 0.1664, 0.543], ["Si", 0.8326, 0.4999, 0.5436], ["Si", 0.9997, 0.8326, 0.5429], ["Si", 0.9993, 0.3333, 0.5416], ["C", 0.1667, 0.5, 0.529], ["C", 0.3333, 0.8333, 0.529], ["C", 0.1667, 1.0, 0.529], ["C", 0.3333, 0.3333, 0.529], ["C", 0.5, 0.6667, 0.529], ["C", 0.5, 0.1667, 0.529], ["C", 0.6667, 0.5, 0.529], ["C", 0.8333, 0.8333, 0.529], ["C", 0.6667, 1.0, 0.529], ["C", 0.8333, 0.3333, 0.529], ["C", 0.0, 0.6667, 0.529], ["C", 0.0, 0.1667, 0.529], ["Si", 0.1667, 0.5, 0.4877], ["Si", 0.3333, 0.8333, 0.4877], ["Si", 0.1667, 1.0, 0.4877], ["Si", 0.3333, 0.3333, 0.4877], ["Si", 0.5, 0.6667, 0.4877], ["Si", 0.5, 0.1667, 0.4877], ["Si", 0.6667, 0.5, 0.4877], ["Si", 0.8333, 0.8333, 0.4877], ["Si", 0.6667, 1.0, 0.4877], ["Si", 0.8333, 0.3333, 0.4877], ["Si", 0.0, 0.6667, 0.4877], ["Si", 0.0, 0.1667, 0.4877], ["C", 0.1667, 0.6667, 0.4739], ["C", 0.3333, 0.0, 0.4739], ["C", 0.1667, 0.1667, 0.4739], ["C", 0.3333, 0.5, 0.4739], ["C", 0.5, 0.8333, 0.4739], ["C", 0.5, 0.3333, 0.4739], ["C", 0.6667, 0.6667, 0.4739], ["C", 0.8333, 0.0, 0.4739], ["C", 0.6667, 0.1667, 0.4739], ["C", 0.8333, 0.5, 0.4739], ["C", 0.0, 0.8333, 0.4739], ["C", 0.0, 0.3333, 0.4739], ["Si", 0.1667, 0.6667, 0.4328], ["Si", 0.3333, 0.0, 0.4328], ["Si", 0.1667, 0.1667, 0.4328], ["Si", 0.3333, 0.5, 0.4328], ["Si", 0.5, 0.8333, 0.4328], ["Si", 0.5, 0.3333, 0.4328], ["Si", 0.6667, 0.6667, 0.4328], ["Si", 0.8333, 0.0, 0.4328], ["Si", 0.6667, 0.1667, 0.4328], ["Si", 0.8333, 0.5, 0.4328], ["Si", 0.0, 0.8333, 0.4328], ["Si", 0.0, 0.3333, 0.4328], ["C", 1.0, 0.5, 0.4192], ["C", 0.1667, 0.8333, 0.4192], ["C", 0.0, 0.0, 0.4192], ["C", 0.1667, 0.3333, 0.4192], ["C", 0.3333, 0.6667, 0.4192], ["C", 0.3333, 0.1667, 0.4192], ["C", 0.5, 0.5, 0.4192], ["C", 0.6667, 0.8333, 0.4192], ["C", 0.5, 1.0, 0.4192], ["C", 0.6667, 0.3333, 0.4192], ["C", 0.8333, 0.6667, 0.4192], ["C", 0.8333, 0.1667, 0.4192], ["Si", 1.0, 0.5, 0.3779], ["Si", 0.1667, 0.8333, 0.3779], ["Si", 0.0, 0.0, 0.3779], ["Si", 0.1667, 0.3333, 0.3779], ["Si", 0.3333, 0.6667, 0.3779], ["Si", 0.3333, 0.1667, 0.3779], ["Si", 0.5, 0.5, 0.3779], ["Si", 0.6667, 0.8333, 0.3779], ["Si", 0.5, 1.0, 0.3779], ["Si", 0.6667, 0.3333, 0.3779], ["Si", 0.8333, 0.6667, 0.3779], ["Si", 0.8333, 0.1667, 0.3779], ["C", 0.1667, 0.6667, 0.3641], ["C", 0.3333, 0.0, 0.3641], ["C", 0.1667, 0.1667, 0.3641], ["C", 0.3333, 0.5, 0.3641], ["C", 0.5, 0.8333, 0.3641], ["C", 0.5, 0.3333, 0.3641], ["C", 0.6667, 0.6667, 0.3641], ["C", 0.8333, 0.0, 0.3641], ["C", 0.6667, 0.1667, 0.3641], ["C", 0.8333, 0.5, 0.3641], ["C", 0.0, 0.8333, 0.3641], ["C", 0.0, 0.3333, 0.3641], ["H", 0.1667, 0.6667, 0.3408], ["H", 0.3333, 0.0, 0.3408], ["H", 0.1667, 0.1667, 0.3408], ["H", 0.3333, 0.5, 0.3408], ["H", 0.5, 0.8333, 0.3408], ["H", 0.5, 0.3333, 0.3408], ["H", 0.6667, 0.6667, 0.3408], ["H", 0.8333, 0.0, 0.3408], ["H", 0.6667, 0.1667, 0.3408], ["H", 0.8333, 0.5, 0.3408], ["H", 0.0, 0.8333, 0.3408], ["H", 0.0, 0.3333, 0.3408], ["Si", 0.9988, 0.5001, 0.9986], ["Si", 0.174, 0.8297, 0.9999], ["Si", 0.0034, 0.0062, 0.9994], ["Si", 0.1688, 0.3375, 0.999], ["Si", 0.3413, 0.669, 0.9997], ["Si", 0.3374, 0.164, 0.9999], ["Si", 0.4953, 0.4917, 0.9989], ["Si", 0.6745, 0.8429, 0.0009], ["Si", 0.5037, 0.0013, 0.0101], ["Si", 0.665, 0.3314, 0.9985], ["Si", 0.8292, 0.6616, 0.9979], ["Si", 0.8382, 0.1702, 0.9999], ["C", 0.1697, 0.6637, 0.0133], ["C", 0.3345, 0.9979, 0.0152], ["C", 0.1713, 0.1695, 0.0129], ["C", 0.3356, 0.501, 0.0137], ["C", 0.5041, 0.8347, 0.015], ["C", 0.5012, 0.331, 0.0138], ["C", 0.6651, 0.6668, 0.012], ["C", 0.8389, 0.0049, 0.0147], ["C", 0.6703, 0.1687, 0.0141], ["C", 0.8323, 0.4988, 0.0129], ["C", 0.0026, 0.833, 0.0111], ["C", 0.0018, 0.336, 0.0134], ["Si", 0.1664, 0.6648, 0.0544], ["Si", 0.3326, 0.9996, 0.0562], ["Si", 0.1676, 0.1679, 0.0542], ["Si", 0.3331, 0.4997, 0.0545], ["Si", 0.5002, 0.8324, 0.0562], ["Si", 0.5002, 0.3336, 0.0545], ["Si", 0.6664, 0.6662, 0.0539], ["Si", 0.8352, 0.0012, 0.0551], ["Si", 0.6681, 0.168, 0.0558], ["Si", 0.8328, 0.5, 0.0541], ["Si", 0.9999, 0.8326, 0.0537], ["Si", 0.0008, 0.334, 0.0544], ["C", 0.1667, 0.5, 0.0685], ["C", 0.3333, 0.8333, 0.0685], ["C", 0.1667, 1.0, 0.0685], ["C", 0.3333, 0.3333, 0.0685], ["C", 0.5, 0.6667, 0.0685], ["C", 0.5, 0.1667, 0.0685], ["C", 0.6667, 0.5, 0.0685], ["C", 0.8333, 0.8333, 0.0685], ["C", 0.6667, 1.0, 0.0685], ["C", 0.8333, 0.3333, 0.0685], ["C", 0.0, 0.6667, 0.0685], ["C", 0.0, 0.1667, 0.0685], ["Si", 0.1667, 0.5, 0.1098], ["Si", 0.3333, 0.8333, 0.1098], ["Si", 0.1667, 1.0, 0.1098], ["Si", 0.3333, 0.3333, 0.1098], ["Si", 0.5, 0.6667, 0.1098], ["Si", 0.5, 0.1667, 0.1098], ["Si", 0.6667, 0.5, 0.1098], ["Si", 0.8333, 0.8333, 0.1098], ["Si", 0.6667, 1.0, 0.1098], ["Si", 0.8333, 0.3333, 0.1098], ["Si", 0.0, 0.6667, 0.1098], ["Si", 0.0, 0.1667, 0.1098], ["C", 0.1667, 0.6667, 0.1235], ["C", 0.3333, 0.0, 0.1235], ["C", 0.1667, 0.1667, 0.1235], ["C", 0.3333, 0.5, 0.1235], ["C", 0.5, 0.8333, 0.1235], ["C", 0.5, 0.3333, 0.1235], ["C", 0.6667, 0.6667, 0.1235], ["C", 0.8333, 0.0, 0.1235], ["C", 0.6667, 0.1667, 0.1235], ["C", 0.8333, 0.5, 0.1235], ["C", 0.0, 0.8333, 0.1235], ["C", 0.0, 0.3333, 0.1235], ["Si", 0.1667, 0.6667, 0.1647], ["Si", 0.3333, 0.0, 0.1647], ["Si", 0.1667, 0.1667, 0.1647], ["Si", 0.3333, 0.5, 0.1647], ["Si", 0.5, 0.8333, 0.1647], ["Si", 0.5, 0.3333, 0.1647], ["Si", 0.6667, 0.6667, 0.1647], ["Si", 0.8333, 0.0, 0.1647], ["Si", 0.6667, 0.1667, 0.1647], ["Si", 0.8333, 0.5, 0.1647], ["Si", 0.0, 0.8333, 0.1647], ["Si", 0.0, 0.3333, 0.1647], ["C", 1.0, 0.5, 0.1783], ["C", 0.1667, 0.8333, 0.1783], ["C", 0.0, 0.0, 0.1783], ["C", 0.1667, 0.3333, 0.1783], ["C", 0.3333, 0.6667, 0.1783], ["C", 0.3333, 0.1667, 0.1783], ["C", 0.5, 0.5, 0.1783], ["C", 0.6667, 0.8333, 0.1783], ["C", 0.5, 1.0, 0.1783], ["C", 0.6667, 0.3333, 0.1783], ["C", 0.8333, 0.6667, 0.1783], ["C", 0.8333, 0.1667, 0.1783], ["Si", 1.0, 0.5, 0.2196], ["Si", 0.1667, 0.8333, 0.2196], ["Si", 0.0, 0.0, 0.2196], ["Si", 0.1667, 0.3333, 0.2196], ["Si", 0.3333, 0.6667, 0.2196], ["Si", 0.3333, 0.1667, 0.2196], ["Si", 0.5, 0.5, 0.2196], ["Si", 0.6667, 0.8333, 0.2196], ["Si", 0.5, 1.0, 0.2196], ["Si", 0.6667, 0.3333, 0.2196], ["Si", 0.8333, 0.6667, 0.2196], ["Si", 0.8333, 0.1667, 0.2196], ["C", 0.1667, 0.6667, 0.2333], ["C", 0.3333, 0.0, 0.2333], ["C", 0.1667, 0.1667, 0.2333], ["C", 0.3333, 0.5, 0.2333], ["C", 0.5, 0.8333, 0.2333], ["C", 0.5, 0.3333, 0.2333], ["C", 0.6667, 0.6667, 0.2333], ["C", 0.8333, 0.0, 0.2333], ["C", 0.6667, 0.1667, 0.2333], ["C", 0.8333, 0.5, 0.2333], ["C", 0.0, 0.8333, 0.2333], ["C", 0.0, 0.3333, 0.2333], ["H", 0.1667, 0.6667, 0.2567], ["H", 0.3333, 0.0, 0.2567], ["H", 0.1667, 0.1667, 0.2567], ["H", 0.3333, 0.5, 0.2567], ["H", 0.5, 0.8333, 0.2567], ["H", 0.5, 0.3333, 0.2567], ["H", 0.6667, 0.6667, 0.2567], ["H", 0.8333, 0.0, 0.2567], ["H", 0.6667, 0.1667, 0.2567], ["H", 0.8333, 0.5, 0.2567], ["H", 0.0, 0.8333, 0.2567], ["H", 0.0, 0.3333, 0.2567], ["O", 0.8193, 0.3015, 0.684], ["O", 0.0716, 0.4237, 0.7338], ["O", 0.3238, 0.6558, 0.6332], ["La", 0.4773, 0.4733, 0.8592], ["Zr", 0.8363, 0.0417, 0.9337], ["O", 0.7466, 0.3176, 0.7871], ["O", 0.3097, 0.1687, 0.6343], ["O", 0.4549, 0.2837, 0.893], ["O", 0.3741, 0.6918, 0.9646], ["O", 0.6815, 0.5773, 0.6868], ["O", 0.1188, 0.9085, 0.8506], ["O", 0.8171, 0.6505, 0.9621], ["O", 0.9944, 0.5067, 0.9629], ["La", 0.5284, 0.8592, 0.8668], ["O", 0.319, 0.0862, 0.6925], ["O", 0.8358, 0.1762, 0.9647], ["O", 0.154, 0.6506, 0.7759], ["O", 0.9967, 0.834, 0.6834], ["La", 0.1062, 0.6687, 0.8633], ["La", 0.0723, 0.3627, 0.6735], ["O", 0.594, 0.9828, 0.6862], ["Zr", 0.6812, 0.1425, 0.6565], ["Zr", 0.1388, 0.015, 0.6643], ["O", 0.8473, 0.1663, 0.6328], ["O", 0.8047, 0.0861, 0.7455], ["La", 0.591, 0.6756, 0.9353], ["O", 0.5947, 0.6865, 0.8867], ["O", 0.5164, 0.076, 0.747], ["La", 0.0679, 0.2954, 0.8665], ["Zr", 0.7353, 0.4914, 0.8084], ["O", 0.3269, 0.6822, 0.7255], ["La", 0.2032, 0.2134, 0.7987], ["La", 0.8108, 0.4414, 0.9261], ["La", 0.7736, 0.8179, 0.6678], ["O", 0.756, 0.6241, 0.776], ["O", 0.5073, 0.5866, 0.7442], ["O", 0.6435, 0.9956, 0.9138], ["O", 0.4751, 0.0592, 0.8553], ["O", 0.1201, 0.6186, 0.6868], ["O", 0.0096, 0.1418, 0.9074], ["O", 0.7342, 0.6459, 0.8357], ["Zr", 0.1151, 0.6499, 0.7312], ["O", 0.3171, 0.7727, 0.9025], ["O", 0.8243, 0.8555, 0.919], ["La", 0.528, 0.0938, 0.8031], ["O", 0.4948, 0.0058, 0.6325], ["O", 0.888, 0.5595, 0.7276], ["O", 0.9895, 0.9621, 0.7844], ["La", 0.3391, 0.8102, 0.6667], ["O", 0.1724, 0.8484, 0.6351], ["La", 0.8624, 0.8279, 0.8697], ["Zr", 0.294, 0.4667, 0.7363], ["O", 0.4909, 0.4961, 0.6336], ["O", 0.4856, 0.6677, 0.8298], ["O", 0.0078, 0.2248, 0.818], ["Zr", 0.3422, 0.0948, 0.7377], ["O", 0.2502, 0.23, 0.8501], ["O", 0.2455, 0.0101, 0.9086], ["O", 0.0008, 0.4808, 0.6335], ["O", 0.6581, 0.3153, 0.6361], ["O", 0.7527, 0.937, 0.8445], ["La", 0.1095, 0.8327, 0.7957], ["O", 0.9429, 0.5662, 0.8221], ["O", 0.2947, 0.4187, 0.6931], ["O", 0.7575, 0.8082, 0.7238], ["O", 0.6603, 0.3146, 0.9636], ["O", 0.3163, 0.0702, 0.7862], ["O", 0.5657, 0.3512, 0.7261], ["La", 0.0249, 0.8424, 0.9362], ["O", 0.2422, 0.225, 0.7451], ["O", 0.2024, 0.8323, 0.9649], ["O", 0.1813, 0.8782, 0.7397], ["La", 0.2769, 0.2518, 0.9298], ["O", 0.9905, 0.9911, 0.6321], ["Zr", 0.6873, 0.5788, 0.7318], ["La", 0.4645, 0.3586, 0.6731], ["O", 0.6814, 0.8727, 0.9661], ["O", 0.0468, 0.122, 0.6844], ["La", 0.7527, 0.278, 0.7341], ["La", 0.1912, 0.5413, 0.9307], ["Zr", 0.3346, 0.6661, 0.8044], ["O", 0.1725, 0.3504, 0.9637], ["O", 0.5242, 0.8531, 0.7861], ["La", 0.9745, 0.0241, 0.7339], ["O", 0.6526, 0.8489, 0.6318], ["O", 0.9949, 0.4415, 0.8964], ["O", 0.2875, 0.4392, 0.8997], ["O", 0.26, 0.457, 0.7821], ["La", 0.7248, 0.8208, 0.8008], ["La", 0.0038, 0.4033, 0.7936], ["La", 0.894, 0.5692, 0.6687], ["O", 0.4798, 0.4692, 0.9636], ["La", 0.5695, 0.8706, 0.7351], ["O", 0.3409, 0.1365, 0.9654], ["La", 0.4187, 0.9674, 0.9341], ["Zr", 0.3186, 0.0955, 0.868], ["O", 0.3024, 0.8107, 0.8256], ["O", 0.826, 0.6757, 0.6326], ["O", 0.5411, 0.3392, 0.8229], ["O", 0.9985, 0.0186, 0.9639], ["O", 0.9247, 0.6653, 0.8995], ["O", 0.1761, 0.5199, 0.8362]]}, "definitions": "The barrier for holes is the channel's valence edge less the insulator's, and that for electrons is the insulator's conduction edge less the channel's. By our own rule, the glass's valence edge passes over one filled level for every 20 anions, which in oxides usually puts it 0.2 to 0.7 eV under the highest, and with nitrogen can put it further. Its conduction edge passes over up to as many empty levels that are spread over fewer than ten atoms.", "notes_on_the_results": {"caveats": ["Half or more of this design's stacks partly crystallised, so its mean barriers aren't those of a wholly amorphous insulator."]}, "run_times": ["r²SCAN and HSE06 on the channel's crystal (8 atoms): 8 s on 16 vCPUs (Intel Xeon).", "melt, quench and vibrations of the glass with PET-MAD, 6 runs (98 atoms): 1,840 to 1,894 s each on 4 vCPUs (AMD EPYC).", "r²SCAN relaxation of the glass in the DFT code, 6 runs (98 atoms): 285 to 915 s each on 16 vCPUs (AMD EPYC, Intel Xeon).", "levels of the glass in the DFT code, once with HSE06 and twice with dielectric-dependent PBE0, 6 runs (98 atoms): 290 to 583 s each on 16 vCPUs (AMD EPYC).", "melt and quench of the insulator on the channel with PET-MAD, 10 runs (270 atoms): 706 to 1,372 s each on 16 vCPUs (AMD EPYC, Intel Xeon).", "r²SCAN relaxation of the stack in the DFT code, 10 runs (366 atoms): 257 to 674 s each on 16 vCPUs (Intel Xeon)."]}